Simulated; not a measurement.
{"formula": "Ti8FeGa2", "space_group": "Immm", "property": "plasma frequency and Fermi velocity", "method": {"name": "r²SCAN", "program": "The DFT code and BoltzTraP2 26.3.1", "known_error": "In our tests on 28 metals, its plasma frequencies missed the measured ones by 13% in the median and were mostly too high, most of all in the magnets Fe and FeSn, at 1.7 and 2.6 times the measured."}, "notes": ["BoltzTraP2 interpolated the bands from 1815 irreducible k-points. The sums over the Fermi surface are at 300 K, without spin–orbit coupling. The plasma frequency is Drude's, unscreened. All electrons are taken to have one mean free path λ, which isn't calculated. Correlations that make electrons heavier are left out.", "These are the figures of the magnetic order that is given, and can change much with that order.", "The remaining notes are on the crystal's structure and ground state.", "r²SCAN puts the magnetic metals Cr, Fe and Co too low in energy beside many of their compounds, so one that has been made can seem unstable, most of all where that element is among its competing phases.", "r²SCAN can give a metal moments that are too large, or that the real one lacks, and can choose the wrong order."], "values": {"plasma_frequency_eV": 1.91, "rms_fermi_velocity_1e5_m_per_s": 1.94, "resistivity_times_mean_free_path_1e-16_ohm_m2": 28.4, "lowest_plasma_frequency_eV": 1.2, "highest_plasma_frequency_eV": 2.42, "resistivity_times_mean_free_path_along_best_axis_1e-16_ohm_m2": 18.8, "resistivity_times_mean_free_path_along_worst_axis_1e-16_ohm_m2": 59.1}, "structure": {"cell": {"a": 4.534, "b": 5.996, "c": 12.987}, "sites": [["Ti", "4g", 0, 0.2619, 0], ["Ti", "4i", 0, 0, 0.1775], ["Ti", "8l", 0, 0.2336, 0.369], ["Fe", "2b", 0, 0.5, 0.5], ["Ga", "4j", 0.5, 0, 0.3124]], "relaxed_in": "r²SCAN", "starting_structure": "a calculated one from the Alexandria database"}, "ground_state": {"method": "r²SCAN", "program": "dft", "energy_above_hull_meV_per_atom": 56, "magnetic_order": "antiferromagnetic"}, "notes_on_the_results": {"notes": ["The plasma frequency is 2.42 eV along b, 1.92 along a and 1.20 along c, with a root mean square of 1.91. On their own k-mesh, these sums have 0.60 states per eV and atom at the Fermi level.", "The resistivity times λ is 18.8 × 10⁻¹⁶ Ω m² along b, 28.3 along a and 59.1 along c, with a harmonic mean of 28.4."]}, "run_times": {"this_property": ["r²SCAN single point with band energies, 14 runs (22 atoms, 252 k-points, spin-polarised): from 72 s (bands at 48 k-points) to 6.5 min (bands at 320 k-points) on 16 vCPUs, summing to 42 min.", "BoltzTraP2, band interpolation and Boltzmann transport, 5 runs (22 atoms, 26 bands): from 5 s (48 irreducible k-points) to 24 s (1,815 irreducible k-points) on 4 vCPUs (Intel Xeon), summing to 50 s.", "Together these used 11 vCPU-hours."]}}